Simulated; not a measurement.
{"formula": "CuTa2(P2O7)3", "space_group": "P2_1/c", "property": "vacancy", "of": {"defect": "Cu vacancy", "charge": 0}, "method": {"name": "r²SCAN supercell, relaxed in a fixed cell", "program": "dft", "known_error": "In 25 pure metals the vacancy's energy was 0.3 eV from the measured one on average and up to 1.1 eV off, and five vacancies other than O's in compounds with a gap were 0.2 to 1.1 eV too low; no alloy or metallic compound was checked, and of magnetic compounds only two oxides, whose O vacancies were 0.3 and 0.9 eV too high."}, "notes": ["Only the neutral defect was calculated, though in a crystal with a gap a charged one may cost less.", "The values leave out spin–orbit coupling.", "The remaining notes are on the crystal's structure and ground state.", "r²SCAN can choose the wrong magnetic order, or give one to a crystal that really has none."], "caution": "The crystal's structure or ground state is in some doubt; see the notes after the results.", "values": {"formation_energy_with_its_atom_put_in_its_element_eV": null, "element_as": null, "change_of_net_moment_muB": null}, "structure": {"cell": {"a": 6.536, "b": 7.824, "c": 16.72, "beta": 112.89}, "sites": [["Cu", "2a", 0, 0, 0], ["Ta", "4e", 0.2932, 0.0259, 0.3336], ["P", "4e", 0.1881, 0.6026, 0.3359], ["P", "4e", 0.205, 0.1195, 0.5188], ["P", "4e", 0.4362, 0.6032, 0.6648], ["O", "2c", 0, 0, 0.5], ["O", "4e", -0.0106, 0.0835, 0.2582], ["O", "4e", 0.153, 0.4906, 0.3995], ["O", "4e", 0.1637, 0.2102, 0.0475], ["O", "4e", 0.2056, 0.7042, 0.8562], ["O", "4e", 0.2464, 0.1149, 0.4343], ["O", "4e", 0.2641, 0.6298, 0.5767], ["O", "4e", 0.3442, 0.5756, 0.7355], ["O", "4e", 0.3974, 0.0271, 0.5896], ["O", "4e", 0.4171, 0.564, 0.3254], ["O", "4e", 0.397, 0.247, 0.3076]], "relaxed_in": "r²SCAN", "starting_structure": "a guess, made by putting other elements into another crystal's structure, and relaxing or resizing it with learned potentials"}, "ground_state": {"method": "r²SCAN", "program": "dft", "energy_above_hull_meV_per_atom": 0, "magnetic_order": "ferromagnetic", "kind_of_order_is_decided_in_this_method": false}, "notes_on_the_results": {"notes": ["Its energy isn't settled. The electrons or holes that it frees crowd the bands of so small a supercell, which can make its energy far too high. It changes the moments of atoms over 5.0 Å away by up to 0.3 μB, so the supercell has left the crystal's magnetic state. In a supercell of 120 atoms that repeats every 10.2 Å, the calculation gave 3.72 eV for the vacancy, against fcc Cu (space group Fm-3m). That is after 1.87 eV was taken off, by an estimate, for electrons or holes that crowd the bands. The cell's net moment changed by +1.00 μB. A lone vacancy's energy in this crystal may be very different, so nothing here counts as a value. A learned potential (PET-OMat) gave DFT its first guess. Four further starting structures for DFT had a new bond between two of the vacancy's anions. Those gave no clearly lower form.", "The remaining notes are on the crystal's structure and ground state.", "The magnetic order is undecided, since the lowest states are too close to rank with confidence.", "Without a U, the gap in r²SCAN of a compound with moments on an open d shell can be several times too narrow."]}, "run_times": {"this_property": ["The learned potential PET-OMat, relaxations of a supercell with a vacancy (119 atoms, 1 defect position): 5.3 min on 16 vCPUs (Intel Xeon).", "r²SCAN relaxation in a fixed cell, 7 runs (4 k-points, spin-polarised): from 84 s (119 atoms, 9 steps) to 3.6 min (119 atoms, 19 steps) on 16 vCPUs (AMD EPYC), summing to 16 min.", "r²SCAN single point, 11 runs (spin-polarised): from 16 s (60 atoms, 8 k-points) to 2.0 min (120 atoms, 16 k-points) on 16 vCPUs, summing to 9.7 min.", "Together these used 8.3 vCPU-hours.", "Its runs, timed or not, include those on the perfect crystal, but not any shared ones behind its element's energy."]}}